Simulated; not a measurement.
{"material": "amorphous SiO₂/largely crystalline HfO₂ with an oxide layer of 75% Th and 25% B", "family": "dipole layers between amorphous silica and largely crystalline hafnia", "design": {"dopant": "B", "codopant": "Th", "share": 75}, "added_cations_1e14_per_cm2": {"B": 1.81, "Th": 5.44}, "method": "Learned potentials made this structure. NEP89 quenched the two films, and PET-MAD relaxed them, and then, with every mass set to 25 u, melted the middle of the stack at 5000 K, held it at 3200 K for 4.5 ps, cooled it to 1400 K in 9 ps and then to 100 K, and relaxed it. r²SCAN at 500 eV (PAW, Γ point, dipole correction) then relaxed it for up to 12 steps, towards 0.12 eV/Å. Atoms tagged 0 stayed where the potentials put them, and those tagged 2 moved as one body. The undoped stacks' and crystalline oxides' values were calculated beforehand in the DFT code, with the same PAW files. A threshold shift is the vacuum step of a blank, which is the same stack with a layer of HfO₂, less this stack's.", "check_against_measurements": "This method missed its check: for six elements, differences between mean shifts were 0.32 V off, where 0.25 was allowed and predicting no change gives 0.44. That supports a large change's direction, and not its size. The other quantities are unchecked. No measured shift was compared for B. No measured shift was compared for Th.", "limits": "There is no silicon channel, gate metal or fixed charge, and the layer was put at the interface by hand. The potentials have no explicit long-range electrostatics. PET-MAD's energies favour large dipoles more than r²SCAN's do, so it probably exaggerates differences between layers. The slab's free faces can set its gap. The melt's height is fixed by an assumed volume for each oxide, which the added thickness mostly repeats.", "note": "This is one small glass. Its step scatters from glass to glass by 0.6 to 1.2 V, depending on the layer, so only the mean of many is a prediction. A state's shares are as the DFT code divides it among the atoms, and another division would give other shares.", "zero_of_the_shifts": "The blank only adds HfO₂ to HfO₂, which should shift nothing, yet its vacuum step lies 0.26 ± 0.05 V from that of the stack with no layer, for an unknown cause. So the zero of these shifts is unsure by about that much, and those from the blank were mostly more negative than the measured ones.", "threshold_shift_of_all_cells_V": {"mean": -0.376, "standard_error": 0.064, "cells": 128, "mean_from_the_stack_with_no_layer": -0.111}, "r2SCAN": {"vacuum_step_hafnia_less_silica_eV": -1.447, "slab_gap_eV": 4.343, "highest_filled_state_shares": {"Si": 0.01, "O": 0.93, "Hf": 0.06, "Th": 0.0, "B": 0.0}, "lowest_empty_state_shares": {"Si": 0.0, "O": 0.39, "Hf": 0.61, "Th": 0.0, "B": 0.0}, "threshold_shift_V": 0.596, "largest_force_left_eV_per_angstrom": 0.148, "dopants": {"B": {"effective_coordination_number": 2.98, "oxygen_bond_angstrom": 1.384, "share_of_its_oxygens_on_Si": 0.0, "share_of_its_oxygens_on_Hf": 0.67}, "Th": {"effective_coordination_number": 5.39, "oxygen_bond_angstrom": 2.314, "share_of_its_oxygens_on_Si": 0.29, "share_of_its_oxygens_on_Hf": 0.65}}, "Si_O_Si_bridges": 43, "oxygens_on_one_Si": 10, "O_O_bonds": 0}, "structure_from_the_learned_potentials": {"cell_angstrom": [10.5, 10.5, 29.0], "elements": "Si O Si O O O O O O Si O O O O Si Si O Si O Si O O O O Si O Si Si O O Si O O Si Si Si O O O Si O Si O O O Si Si Si Si O O O O O O O O O O O Si Si O O Si O O Si O O O O O O O Hf Hf O O Hf O O O Hf O O Hf O Hf O O Hf O Hf O O Hf Hf O O Hf O O Hf O O O O Hf Hf Hf O O O O O Hf O Hf O O O O O O O O Hf Hf O O O Hf Hf Hf O O O O O O Hf Hf O O Th Th Th O O O O O Th O Th O B O O Th O O B O O O", "tags": "00010100001101010001111001111001111101100101001000011001000111011110001111212111112121212121211111221211212122221112212222211211122122121222122211111111111111111111111", "positions_angstrom": [[9.522, 5.212, 6.245], [1.116, 10.161, 7.455], [8.882, 2.516, 6.238], [3.282, 3.948, 18.024], [2.77, 6.05, 5.412], [7.984, 3.453, 12.353], [8.828, 3.955, 5.461], [6.67, 3.954, 8.811], [2.35, 8.626, 5.53], [1.227, 9.735, 5.865], [8.858, 5.888, 12.211], [9.019, 0.986, 13.884], [7.623, 1.512, 5.971], [4.213, 8.134, 10.0], [9.323, 7.994, 6.184], [3.356, 4.403, 8.99], [2.025, 3.406, 5.15], [4.542, 7.228, 8.695], [2.175, 1.933, 7.2], [2.611, 0.692, 11.103], [10.036, 9.512, 9.619], [0.164, 1.334, 8.907], [1.448, 1.838, 11.361], [5.944, 7.46, 7.876], [6.15, 8.318, 6.496], [4.07, 0.938, 11.707], [8.601, 7.401, 11.668], [10.111, 7.912, 9.297], [2.744, 0.588, 9.486], [8.635, 5.38, 7.612], [1.447, 2.0, 5.743], [8.725, 0.897, 10.552], [6.271, 2.264, 10.707], [6.519, 8.546, 13.501], [9.094, 4.413, 11.624], [1.585, 3.487, 11.378], [1.71, 0.561, 5.022], [4.235, 3.086, 9.286], [5.597, 9.872, 13.166], [3.375, 7.465, 5.98], [9.518, 6.581, 5.402], [6.436, 2.995, 12.134], [7.717, 8.217, 6.077], [4.252, 5.716, 9.312], [3.365, 7.484, 7.606], [2.111, 4.739, 6.126], [3.969, 4.614, 12.989], [8.258, 4.146, 8.587], [6.875, 0.624, 7.137], [3.033, 4.495, 7.421], [9.944, 7.774, 7.69], [8.772, 6.663, 16.174], [0.134, 3.964, 11.918], [5.924, 9.937, 6.589], [8.842, 2.826, 7.836], [0.978, 7.363, 9.973], [4.935, 7.755, 5.525], [0.576, 4.932, 6.624], [10.242, 9.147, 5.496], [8.784, 7.305, 10.048], [9.296, 0.387, 9.125], [5.784, 2.673, 9.231], [5.98, 1.523, 8.129], [9.704, 8.438, 12.247], [4.795, 0.762, 13.17], [8.944, 4.316, 10.024], [7.132, 7.933, 12.105], [1.67, 0.915, 8.353], [10.326, 1.927, 5.866], [8.086, 10.448, 7.982], [2.039, 4.198, 9.969], [1.878, 9.905, 11.752], [8.694, 8.925, 20.177], [5.474, 1.559, 16.267], [1.569, 4.762, 23.973], [9.144, 8.532, 15.888], [8.574, 6.207, 22.443], [4.023, 4.271, 14.552], [0.033, 6.242, 18.311], [10.261, 7.666, 19.765], [5.103, 9.343, 16.493], [1.655, 1.195, 20.194], [6.817, 2.371, 21.967], [10.321, 2.491, 19.844], [1.562, 2.319, 23.91], [3.529, 6.068, 12.468], [3.317, 3.614, 23.549], [8.626, 3.643, 19.641], [6.819, 3.621, 23.554], [8.258, 10.236, 16.665], [5.072, 10.013, 23.97], [3.397, 2.548, 19.787], [10.316, 7.614, 21.952], [3.185, 7.831, 19.912], [9.954, 8.882, 17.944], [0.268, 3.664, 17.924], [8.492, 10.372, 18.772], [5.223, 0.13, 17.988], [6.822, 10.341, 22.156], [8.574, 10.019, 23.968], [6.75, 2.708, 19.739], [3.322, 5.085, 22.158], [4.724, 6.144, 16.559], [6.983, 7.7, 19.896], [10.318, 10.34, 22.146], [5.078, 1.279, 20.157], [3.316, 2.364, 21.962], [3.763, 9.411, 18.904], [5.072, 0.956, 22.448], [10.322, 8.868, 23.536], [1.569, 0.953, 22.435], [10.31, 2.368, 21.956], [3.426, 1.333, 18.018], [2.295, 8.766, 16.413], [8.565, 1.217, 20.366], [8.57, 2.326, 23.919], [5.072, 6.204, 22.446], [6.513, 3.958, 17.968], [3.323, 8.866, 23.54], [6.832, 7.619, 21.961], [3.325, 7.613, 21.957], [3.324, 10.337, 22.149], [5.066, 4.765, 23.978], [1.52, 6.427, 20.379], [6.583, 9.389, 18.915], [1.571, 7.571, 23.905], [7.026, 1.334, 18.26], [1.656, 5.118, 18.749], [4.234, 7.805, 15.673], [8.581, 7.575, 23.918], [6.821, 5.092, 22.164], [1.403, 8.889, 19.831], [8.57, 0.96, 22.441], [1.571, 6.199, 22.439], [5.046, 5.399, 18.378], [5.064, 2.322, 23.923], [1.15, 2.189, 16.256], [5.077, 7.572, 23.916], [8.571, 4.77, 23.974], [10.32, 5.086, 22.154], [6.793, 6.529, 18.304], [6.827, 8.869, 23.546], [10.317, 3.615, 23.545], [1.572, 10.013, 23.96], [2.572, 8.067, 14.228], [2.608, 7.713, 11.472], [1.594, 10.323, 18.136], [9.965, 0.113, 12.231], [0.384, 8.911, 14.966], [3.676, 1.049, 14.267], [5.07, 6.768, 20.223], [1.594, 3.704, 20.132], [8.593, 6.402, 20.245], [8.55, 5.117, 17.754], [10.172, 1.074, 18.403], [3.49, 2.601, 15.914], [9.263, 2.936, 16.308], [1.708, 8.587, 15.161], [5.485, 7.533, 14.168], [7.775, 8.96, 14.436], [7.632, 1.482, 15.55], [6.051, 1.89, 13.298], [3.142, 6.484, 18.477], [0.077, 2.842, 16.775], [2.758, 3.65, 12.447], [5.392, 4.216, 12.27], [5.001, 3.87, 19.988]]}, "structure_after_r2SCAN": {"cell_angstrom": [10.5, 10.5, 29.0], "elements": "Si O Si O O O O O O Si O O O O Si Si O Si O Si O O O O Si O Si Si O O Si O O Si Si Si O O O Si O Si O O O Si Si Si Si O O O O O O O O O O O Si Si O O Si O O Si O O O O O O O Hf Hf O O Hf O O O Hf O O Hf O Hf O O Hf O Hf O O Hf Hf O O Hf O O Hf O O O O Hf Hf Hf O O O O O Hf O Hf O O O O O O O O Hf Hf O O O Hf Hf Hf O O O O O O Hf Hf O O Th Th Th O O O O O Th O Th O B O O Th O O B O O O", "tags": "00010100001101010001111001111001111101100101001000011001000111011110001111212111112121212121211111221211212122221112212222211211122122121222122211111111111111111111111", "positions_angstrom": [[9.522, 5.212, 6.245], [1.116, 10.161, 7.455], [8.882, 2.516, 6.238], [3.623, 4.198, 17.722], [2.77, 6.05, 5.412], [8.06, 3.403, 12.353], [8.828, 3.955, 5.461], [6.67, 3.954, 8.811], [2.35, 8.626, 5.53], [1.227, 9.735, 5.865], [8.79, 5.824, 12.25], [9.331, 1.233, 13.87], [7.623, 1.512, 5.971], [4.218, 8.156, 9.981], [9.323, 7.994, 6.184], [3.391, 4.426, 8.981], [2.025, 3.406, 5.15], [4.542, 7.228, 8.695], [2.175, 1.933, 7.2], [2.624, 0.777, 11.086], [10.007, 9.451, 9.652], [0.161, 1.293, 8.929], [1.537, 1.966, 11.338], [5.944, 7.46, 7.876], [6.15, 8.318, 6.496], [4.104, 0.976, 11.668], [8.866, 7.311, 11.609], [10.225, 7.88, 9.254], [2.76, 0.611, 9.474], [8.635, 5.38, 7.612], [1.447, 2.0, 5.743], [8.758, 0.831, 10.615], [6.35, 2.2, 10.653], [6.867, 8.759, 13.249], [9.148, 4.387, 11.616], [1.668, 3.59, 11.394], [1.71, 0.561, 5.022], [4.244, 3.092, 9.302], [5.862, 10.014, 12.932], [3.375, 7.465, 5.98], [9.518, 6.581, 5.402], [6.514, 3.021, 12.021], [7.717, 8.217, 6.077], [4.317, 5.712, 9.28], [3.365, 7.484, 7.606], [2.111, 4.739, 6.126], [4.163, 4.745, 12.814], [8.258, 4.146, 8.587], [6.875, 0.624, 7.137], [3.033, 4.495, 7.421], [9.944, 7.774, 7.69], [9.084, 7.038, 15.897], [0.219, 4.088, 11.92], [5.924, 9.937, 6.589], [8.842, 2.826, 7.836], [1.158, 7.383, 9.776], [4.935, 7.755, 5.525], [0.576, 4.932, 6.624], [10.242, 9.147, 5.496], [9.02, 7.099, 10.014], [9.288, 0.348, 9.165], [5.79, 2.67, 9.218], [5.98, 1.523, 8.129], [10.148, 8.137, 12.17], [4.915, 0.806, 13.079], [8.961, 4.261, 10.027], [7.49, 8.157, 11.863], [1.67, 0.915, 8.353], [10.326, 1.927, 5.866], [8.086, 10.448, 7.982], [2.087, 4.293, 9.98], [1.852, 10.014, 11.727], [9.052, 9.208, 19.854], [5.742, 1.782, 16.067], [1.928, 5.057, 23.662], [9.481, 8.877, 15.648], [8.933, 6.502, 22.132], [4.402, 4.45, 14.368], [0.401, 6.539, 17.996], [10.614, 7.948, 19.463], [5.431, 9.524, 16.268], [1.984, 1.484, 19.883], [7.176, 2.666, 21.656], [10.674, 2.782, 19.537], [1.921, 2.614, 23.6], [3.728, 6.201, 12.351], [3.676, 3.909, 23.239], [8.985, 3.943, 19.33], [7.178, 3.916, 23.243], [8.453, 10.49, 16.381], [5.431, 10.308, 23.659], [3.746, 2.835, 19.485], [10.675, 7.909, 21.641], [3.539, 8.098, 19.61], [10.305, 9.203, 17.62], [0.634, 3.953, 17.644], [8.823, 10.664, 18.467], [5.552, 0.378, 17.709], [7.181, 10.636, 21.846], [8.934, 10.314, 23.657], [7.114, 3.005, 19.432], [3.681, 5.38, 21.847], [5.024, 6.384, 16.261], [7.328, 7.984, 19.592], [10.677, 10.635, 21.835], [5.43, 1.571, 19.85], [3.676, 2.659, 21.651], [4.083, 9.69, 18.619], [5.431, 1.251, 22.137], [10.681, 9.163, 23.225], [1.928, 1.248, 22.124], [10.67, 2.663, 21.645], [3.718, 1.588, 17.742], [2.589, 9.034, 16.117], [8.92, 1.51, 20.059], [8.929, 2.621, 23.608], [5.431, 6.498, 22.135], [6.9, 4.246, 17.642], [3.682, 9.161, 23.229], [7.191, 7.914, 21.65], [3.684, 7.908, 21.646], [3.683, 10.632, 21.838], [5.425, 5.06, 23.667], [1.876, 6.71, 20.072], [6.917, 9.698, 18.677], [1.93, 7.866, 23.594], [7.385, 1.637, 17.966], [2.015, 5.399, 18.45], [4.555, 8.035, 15.397], [8.94, 7.87, 23.607], [7.18, 5.387, 21.853], [1.746, 9.163, 19.525], [8.929, 1.255, 22.13], [1.93, 6.494, 22.128], [5.411, 5.674, 18.067], [5.424, 2.616, 23.612], [1.428, 2.506, 15.925], [5.436, 7.867, 23.605], [8.93, 5.064, 23.664], [10.68, 5.381, 21.843], [7.135, 6.821, 17.995], [7.186, 9.164, 23.235], [10.676, 3.91, 23.235], [1.932, 10.308, 23.65], [2.845, 8.292, 13.947], [2.576, 7.796, 11.44], [1.919, 10.597, 17.856], [9.95, -0.076, 12.301], [0.702, 9.284, 14.642], [3.844, 0.978, 14.242], [5.425, 7.049, 19.924], [1.951, 4.003, 19.85], [8.949, 6.692, 19.929], [8.914, 5.429, 17.469], [10.499, 1.38, 18.073], [3.756, 2.796, 15.664], [9.594, 3.38, 16.017], [2.015, 8.889, 14.868], [5.944, 7.724, 14.02], [8.23, 9.27, 13.999], [7.908, 1.89, 15.372], [6.074, 2.018, 13.244], [3.505, 6.752, 18.182], [0.396, 3.19, 16.469], [2.851, 3.798, 12.464], [5.507, 4.278, 11.994], [5.356, 4.155, 19.671]]}, "run_times": ["melt and quench of 2 cells with the learned potential PET-MAD, 64 runs (167 atoms): 2,367 to 5,486 s each on 4 vCPUs (AMD EPYC, Intel Xeon).", "r²SCAN relaxation, 128 runs (167 atoms): 151 to 1,305 s each on 16 vCPUs (AMD EPYC, Intel Xeon).", "HSE06 single point, 4 runs (167 atoms): 779 to 1,494 s each on 16 vCPUs (AMD EPYC, Intel Xeon)."]}